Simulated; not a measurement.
{"material": "amorphous Ba₀.₆Al₀.₄O₁.₂ on InGaAs₂", "family": "amorphous insulators on silicon, germanium and other cubic channels", "design": {"channel": "InGaAs2", "host": "Ba", "guest": "Al", "share": 0.4, "nitrogen": 0}, "what": "one periodic stack of amorphous Ba₀.₆Al₀.₄O₁.₂ and InGaAs₂(001), with two interfaces", "formula": "Al26Ba39Ga24In24As40O90", "method": "A stack is periodic, with two abrupt interfaces on InGaAs₂(001), and has no native oxide, interlayer, hydrogen or fixed charge. Both of the channel's faces end in Ga and In. The insulator has just enough extra anions to take the electrons of the faces' cut bonds. The channel is an unstrained, ordered cell of eight atoms, and not a random alloy. The insulator was melted and quenched between the faces by the learned potential PET-MAD, with every mass set to 25 u, under restraints that keep the channel whole, its back bonds free of anions, the anions apart and the film unpolarised. Then r²SCAN relaxed it for up to about eight steps at one k-point, with the channel's inner planes held, and lined up the two sides by the potentials at their atoms. The insulator's edges are medians over 6 cells of the glass alone, which PET-MAD quenched and r²SCAN relaxed. They are from PBE0 with 1/ε∞ of exact exchange, in one snapshot of PET-MAD's zero-point and 300 K vibrations. The channel's edges are HSE06's at r²SCAN's lattice, with the valence edge raised as spin–orbit coupling raises r²SCAN's. The code is our DFT code, but for the channel's lattice and spin–orbit shift and the glass's ε∞, which are VASP's.", "check_against_measurements": {"summary": "This method failed its check, against internal photoemission from one group on 12 channels and photoemission from seven groups on silicon. Between channels, a change in the insulator's conduction edge over the channel's valence edge was 0.68 eV off (root mean square), where 0.5 was allowed and predicting no change gives 0.70. A change of insulator was 0.69 eV off for electrons, against 0.64, and 0.87 for holes, against 0.92. Without silica, both were about twice as far off as predicting no change. Against internal photoemission, the conduction edges of insulators other than silica lay 0.5 eV too low on silicon, on average, and 0.5 eV too high on germanium. Barriers for holes were 0.7 eV too high on average, and Al₂O₃'s and HfO₂'s on silicon 0.9 to 2.3 eV too high. Nine of the alloy channels weren't compared, SiGe among them. The channel's gap, which the barrier for electrons subtracts, is unchecked, as are the density, the permittivity and the bonds.", "properties": {}}, "caveats": ["The potential feels no long-range field, and it sets where the ions near the interface end up, and so the interface's dipole. Melting eight pairs again in r²SCAN moved their mean barriers by up to 0.7 eV, and the standard errors leave that out.", "A stack has a gap if r²SCAN gives it over 0.3 eV at its one k-point. The others are averaged in, and the mean is unsound if they are the majority.", "By our own rule, a cell is partly crystallised if its cations' strongest Bragg peak is over half a perfect crystal's. Glassy ones have 0.15 to 0.4 of it, and some lie between.", "The hybrid's gaps of these glasses can miss those of real films by about 2 eV either way. Silica's is 9.9 eV against a measured 8.9 (Afanas'ev and Stesmans, 2000)."], "this_stack": {"electron_barrier_ev": 3.269, "hole_barrier_ev": 1.57, "r2scan_gap_at_one_k_point_ev": 1.001}, "mean_of_all_stacks": {"electron_barrier_ev": 2.666, "hole_barrier_ev": 2.172, "percent_with_a_gap": 100.0}, "partly_crystallised": false, "strongest_bragg_peak_of_the_cations": 0.157, "mean_atom_of_the_channel_faces": {"bonds_to_insulator_anions": 1.938, "bonds_to_insulator_cations": 0.312, "bonds_along_the_face": 0.0, "share_with_under_four_bonds": 0.125}, "largest_force_left_ev_angstrom": 0.063, "quench_ps": 13.8, "structure_from_learned_potential": {"lattice_angstrom": [[11.782, 0.0, 0.0], [0.0, 11.782, 0.0], [0.0, 0.0, 37.795]], "sites_fractional": [["Ga", 0.9829, 0.9999, 0.3796], ["In", 0.219, 0.2121, 0.3796], ["Ga", 0.9932, 0.5115, 0.3825], ["In", 0.1926, 0.7064, 0.3789], ["Ga", 0.5339, 0.0432, 0.3925], ["In", 0.7622, 0.2745, 0.3932], ["Ga", 0.5114, 0.5009, 0.3959], ["In", 0.7846, 0.7872, 0.3969], ["As", 0.1131, 0.3761, 0.3482], ["As", 0.3946, 0.1254, 0.3499], ["As", 0.1078, 0.8744, 0.3456], ["As", 0.3866, 0.6279, 0.3551], ["As", 0.6152, 0.3814, 0.3529], ["As", 0.8752, 0.1421, 0.3483], ["As", 0.6175, 0.8788, 0.3574], ["As", 0.8766, 0.6437, 0.35], ["Ga", 0.9983, 0.2507, 0.3098], ["In", 0.2562, 0.001, 0.3109], ["Ga", 0.9953, 0.7476, 0.3085], ["In", 0.256, 0.5017, 0.3118], ["Ga", 0.5042, 0.2553, 0.3119], ["In", 0.7457, 0.0002, 0.3131], ["Ga", 0.5018, 0.7554, 0.314], ["In", 0.7487, 0.503, 0.3127], ["As", 0.1151, 0.125, 0.2728], ["As", 0.385, 0.375, 0.2728], ["As", 0.1151, 0.625, 0.2728], ["As", 0.385, 0.875, 0.2728], ["As", 0.6151, 0.125, 0.2728], ["As", 0.885, 0.375, 0.2728], ["As", 0.6151, 0.625, 0.2728], ["As", 0.885, 0.875, 0.2728], ["Ga", 0.0, 0.0, 0.2338], ["In", 0.25, 0.25, 0.2338], ["Ga", 0.0, 0.5, 0.2338], ["In", 0.25, 0.75, 0.2338], ["Ga", 0.5, 0.0, 0.2338], ["In", 0.75, 0.25, 0.2338], ["Ga", 0.5, 0.5, 0.2338], ["In", 0.75, 0.75, 0.2338], ["As", 0.1151, 0.375, 0.1948], ["As", 0.385, 0.125, 0.1948], ["As", 0.1151, 0.875, 0.1948], ["As", 0.385, 0.625, 0.1948], ["As", 0.6151, 0.375, 0.1948], ["As", 0.885, 0.125, 0.1948], ["As", 0.6151, 0.875, 0.1948], ["As", 0.885, 0.625, 0.1948], ["Ga", 0.0, 0.25, 0.1559], ["In", 0.25, 0.0, 0.1559], ["Ga", 0.0, 0.75, 0.1559], ["In", 0.25, 0.5, 0.1559], ["Ga", 0.5, 0.25, 0.1559], ["In", 0.75, 0.0, 0.1559], ["Ga", 0.5, 0.75, 0.1559], ["In", 0.75, 0.5, 0.1559], ["As", 0.1151, 0.125, 0.1169], ["As", 0.385, 0.375, 0.1169], ["As", 0.1151, 0.625, 0.1169], ["As", 0.385, 0.875, 0.1169], ["As", 0.6151, 0.125, 0.1169], ["As", 0.885, 0.375, 0.1169], ["As", 0.6151, 0.625, 0.1169], ["As", 0.885, 0.875, 0.1169], ["Ga", 0.0017, 0.9998, 0.0758], ["In", 0.2523, 0.2482, 0.0779], ["Ga", 0.9993, 0.5034, 0.0803], ["In", 0.2483, 0.7519, 0.0757], ["Ga", 0.5005, 0.9974, 0.0776], ["In", 0.7457, 0.2542, 0.0776], ["Ga", 0.4919, 0.4997, 0.0767], ["In", 0.7446, 0.7592, 0.08], ["As", 0.1268, 0.3933, 0.0425], ["As", 0.38, 0.1142, 0.0369], ["As", 0.106, 0.8655, 0.0323], ["As", 0.3853, 0.6272, 0.0357], ["As", 0.5998, 0.3668, 0.037], ["As", 0.891, 0.1416, 0.0374], ["As", 0.6274, 0.8857, 0.0371], ["As", 0.8789, 0.6299, 0.0448], ["Ga", 0.9842, 0.304, 0.006], ["In", 0.2363, 0.0039, 0.9957], ["Ga", 0.9811, 0.7208, 0.9963], ["In", 0.2274, 0.5247, 0.9942], ["Ga", 0.5048, 0.2237, 0.9971], ["In", 0.746, 0.0322, 0.9983], ["Ga", 0.538, 0.7331, 0.0025], ["In", 0.7346, 0.5145, 0.0089], ["Ba", 0.4586, 0.6612, 0.6208], ["Ba", 0.5068, 0.2521, 0.4584], ["O", 0.4459, 0.234, 0.9518], ["O", 0.9494, 0.513, 0.9178], ["O", 0.0007, 0.8961, 0.5128], ["O", 0.4882, 0.0307, 0.826], ["Ba", 0.1114, 0.612, 0.8878], ["O", 0.4201, 0.4354, 0.4281], ["O", 0.8786, 0.6128, 0.5575], ["Al", 0.7636, 0.4449, 0.7072], ["O", 0.1298, 0.5533, 0.5254], ["O", 0.0619, 0.5911, 0.9793], ["O", 0.0735, 0.5368, 0.5991], ["O", 0.7745, 0.4262, 0.8743], ["Ba", 0.3257, 0.9729, 0.8717], ["O", 0.8318, 0.4145, 0.7475], ["Al", 0.1152, 0.4886, 0.8095], ["Ba", 0.0249, 0.1615, 0.8205], ["O", 0.5703, 0.9452, 0.7549], ["O", 0.1326, 0.7566, 0.5725], ["Ba", 0.4758, 0.1534, 0.5534], ["Ba", 0.794, 0.6483, 0.8918], ["O", 0.0602, 0.5776, 0.7749], ["Ba", 0.2426, 0.2721, 0.9235], ["O", 0.6816, 0.843, 0.9277], ["O", 0.2747, 0.5009, 0.943], ["O", 0.6211, 0.4647, 0.7222], ["O", 0.8749, 0.5188, 0.6831], ["Ba", 0.3387, 0.8571, 0.7174], ["Ba", 0.0105, 0.0932, 0.6991], ["Ba", 0.0014, 0.7086, 0.7082], ["O", 0.1834, 0.3205, 0.5093], ["O", 0.7172, 0.2202, 0.5685], ["Al", 0.3689, 0.9968, 0.4697], ["Ba", 0.0434, 0.4016, 0.7307], ["O", 0.8479, 0.309, 0.8156], ["Al", 0.963, 0.8652, 0.8548], ["Al", 0.8137, 0.2851, 0.7707], ["O", 0.0517, 0.3323, 0.9621], ["O", 0.8758, 0.1028, 0.5231], ["O", 0.4178, 0.8808, 0.4945], ["O", 0.4975, 0.999, 0.9211], ["O", 0.1383, 0.8948, 0.7016], ["Ba", 0.8006, 0.9549, 0.7659], ["O", 0.1125, 0.1012, 0.5432], ["O", 0.3323, 0.9936, 0.5858], ["Al", 0.5313, 0.8544, 0.9273], ["O", 0.1086, 0.9023, 0.8617], ["O", 0.3707, 0.0649, 0.7587], ["O", 0.2439, 0.9569, 0.4481], ["Ba", 0.1593, 0.8853, 0.6343], ["O", 0.5144, 0.3339, 0.5183], ["Ba", 0.6132, 0.3618, 0.6241], ["O", 0.9704, 0.3825, 0.5494], ["Ba", 0.3127, 0.5244, 0.7497], ["Ba", 0.031, 0.0572, 0.9093], ["Ba", 0.5266, 0.1532, 0.7235], ["O", 0.4747, 0.0095, 0.4365], ["Ba", 0.2358, 0.8956, 0.535], ["O", 0.8856, 0.8849, 0.8946], ["Ba", 0.4334, 0.5216, 0.5306], ["Ba", 0.2168, 0.4511, 0.6448], ["O", 0.7349, 0.8795, 0.6383], ["O", 0.1728, 0.5435, 0.6997], ["O", 0.6287, 0.6078, 0.6662], ["Al", 0.5736, 0.3956, 0.7625], ["Al", 0.9026, 0.3719, 0.8562], ["O", 0.6089, 0.6045, 0.4154], ["O", 0.5475, 0.0517, 0.6209], ["Al", 0.1663, 0.0795, 0.4404], ["O", 0.8556, 0.9515, 0.6992], ["Ba", 0.7844, 0.0595, 0.4573], ["Ba", 0.6357, 0.3061, 0.8414], ["O", 0.0145, 0.4608, 0.8431], ["O", 0.6377, 0.0684, 0.5101], ["O", 0.7838, 0.2862, 0.449], ["Ba", 0.8306, 0.6088, 0.7969], ["Al", 0.1878, 0.1734, 0.5087], ["Al", 0.9481, 0.4971, 0.5787], ["O", 0.0976, 0.0863, 0.3992], ["Ba", 0.7203, 0.4167, 0.5348], ["Ba", 0.7807, 0.6458, 0.6256], ["O", 0.1623, 0.3612, 0.7886], ["O", 0.3242, 0.1109, 0.4989], ["Al", 0.8237, 0.8794, 0.9366], ["Al", 0.6782, 0.6221, 0.4569], ["Ba", 0.9463, 0.2001, 0.5918], ["Al", 0.4529, 0.9672, 0.7851], ["O", 0.6225, 0.6165, 0.981], ["O", 0.7629, 0.3375, 0.6738], ["Al", 0.0696, 0.4158, 0.517], ["Ba", 0.6031, 0.8411, 0.5253], ["O", 0.4448, 0.4581, 0.6633], ["Ba", 0.3319, 0.2266, 0.8034], ["Al", 0.6508, 0.9494, 0.6077], ["Ba", 0.4663, 0.7701, 0.4378], ["Al", 0.0075, 0.0429, 0.514], ["O", 0.8567, 0.432, 0.6109], ["O", 0.2032, 0.0638, 0.9483], ["O", 0.4402, 0.3374, 0.7522], ["O", 0.7366, 0.9752, 0.5705], ["O", 0.4562, 0.6487, 0.7165], ["Ba", 0.2121, 0.4227, 0.4454], ["Ba", 0.9289, 0.8357, 0.5749], ["Al", 0.74, 0.0981, 0.5431], ["O", 0.1029, 0.5928, 0.409], ["Ba", 0.9563, 0.6718, 0.4927], ["O", 0.3019, 0.5801, 0.5825], ["Ba", 0.4972, 0.6831, 0.8241], ["O", 0.8969, 0.7748, 0.9607], ["Ba", 0.4632, 0.5922, 0.9317], ["O", 0.6253, 0.1407, 0.9753], ["O", 0.7495, 0.7552, 0.4498], ["Al", 0.8723, 0.9133, 0.6548], ["O", 0.691, 0.74, 0.8379], ["O", 0.9662, 0.7195, 0.8456], ["O", 0.5403, 0.8538, 0.5922], ["O", 0.6624, 0.2696, 0.7681], ["O", 0.8957, 0.4211, 0.4067], ["O", 0.84, 0.0181, 0.9529], ["O", 0.9047, 0.9654, 0.8251], ["O", 0.9958, 0.4318, 0.476], ["O", 0.2241, 0.5789, 0.8274], ["Ba", 0.1514, 0.7682, 0.8026], ["Al", 0.547, 0.1342, 0.9324], ["Ba", 0.6537, 0.7881, 0.7086], ["O", 0.9454, 0.2463, 0.8794], ["O", 0.9576, 0.0153, 0.6321], ["O", 0.8712, 0.4156, 0.9864], ["O", 0.5879, 0.5247, 0.5799], ["Ba", 0.6743, 0.9437, 0.8588], ["O", 0.0128, 0.3121, 0.6592], ["Al", 0.867, 0.4122, 0.4526], ["O", 0.7814, 0.5229, 0.4699], ["O", 0.8912, 0.9237, 0.4099], ["O", 0.5696, 0.4782, 0.8005], ["Al", 0.5257, 0.5409, 0.6926], ["O", 0.4643, 0.7892, 0.964], ["O", 0.3682, 0.842, 0.7927], ["Al", 0.163, 0.6111, 0.5695], ["O", 0.0818, 0.111, 0.4776], ["O", 0.6458, 0.1383, 0.4077], ["Al", 0.8916, 0.3952, 0.6551], ["O", 0.9446, 0.7843, 0.6454], ["O", 0.8181, 0.7441, 0.7472], ["O", 0.9063, 0.1776, 0.756], ["Ba", 0.8018, 0.2769, 0.9285], ["Al", 0.4361, 0.9477, 0.6148], ["O", 0.3811, 0.8735, 0.6507], ["O", 0.5706, 0.6527, 0.4877], ["O", 0.6294, 0.1913, 0.8993], ["O", 0.2482, 0.2077, 0.4338], ["O", 0.4774, 0.7713, 0.8917], ["Al", 0.9863, 0.4722, 0.9589], ["O", 0.2278, 0.1657, 0.8642]]}, "structure_after_r2scan": {"lattice_angstrom": [[11.782, 0.0, 0.0], [0.0, 11.782, 0.0], [0.0, 0.0, 37.795]], "sites_fractional": [["Ga", 0.9805, 0.9941, 0.3797], ["In", 0.2177, 0.2061, 0.3803], ["Ga", 0.9954, 0.5068, 0.3833], ["In", 0.194, 0.7066, 0.3821], ["Ga", 0.5325, 0.0336, 0.3929], ["In", 0.7588, 0.2668, 0.3945], ["Ga", 0.5066, 0.4884, 0.3952], ["In", 0.7835, 0.7801, 0.3976], ["As", 0.1138, 0.3716, 0.3486], ["As", 0.3941, 0.122, 0.3501], ["As", 0.1072, 0.8686, 0.3462], ["As", 0.3859, 0.6265, 0.3554], ["As", 0.6148, 0.3739, 0.3524], ["As", 0.8747, 0.1392, 0.3486], ["As", 0.618, 0.8733, 0.3568], ["As", 0.8781, 0.6392, 0.3506], ["Ga", 0.9975, 0.2494, 0.31], ["In", 0.254, 0.9981, 0.3117], ["Ga", 0.9943, 0.7455, 0.3089], ["In", 0.2547, 0.5007, 0.3125], ["Ga", 0.5027, 0.2523, 0.3119], ["In", 0.7447, 0.9985, 0.3134], ["Ga", 0.5002, 0.7536, 0.3142], ["In", 0.7473, 0.5008, 0.3134], ["As", 0.1151, 0.125, 0.2728], ["As", 0.385, 0.375, 0.2728], ["As", 0.1151, 0.625, 0.2728], ["As", 0.385, 0.875, 0.2728], ["As", 0.6151, 0.125, 0.2728], ["As", 0.885, 0.375, 0.2728], ["As", 0.6151, 0.625, 0.2728], ["As", 0.885, 0.875, 0.2728], ["Ga", 0.0, 0.0, 0.2338], ["In", 0.25, 0.25, 0.2338], ["Ga", 0.0, 0.5, 0.2338], ["In", 0.25, 0.75, 0.2338], ["Ga", 0.5, 0.0, 0.2338], ["In", 0.75, 0.25, 0.2338], ["Ga", 0.5, 0.5, 0.2338], ["In", 0.75, 0.75, 0.2338], ["As", 0.1151, 0.375, 0.1948], ["As", 0.385, 0.125, 0.1948], ["As", 0.1151, 0.875, 0.1948], ["As", 0.385, 0.625, 0.1948], ["As", 0.6151, 0.375, 0.1948], ["As", 0.885, 0.125, 0.1948], ["As", 0.6151, 0.875, 0.1948], ["As", 0.885, 0.625, 0.1948], ["Ga", 0.0, 0.25, 0.1559], ["In", 0.25, 0.0, 0.1559], ["Ga", 0.0, 0.75, 0.1559], ["In", 0.25, 0.5, 0.1559], ["Ga", 0.5, 0.25, 0.1559], ["In", 0.75, 0.0, 0.1559], ["Ga", 0.5, 0.75, 0.1559], ["In", 0.75, 0.5, 0.1559], ["As", 0.1151, 0.125, 0.1169], ["As", 0.385, 0.375, 0.1169], ["As", 0.1151, 0.625, 0.1169], ["As", 0.385, 0.875, 0.1169], ["As", 0.6151, 0.125, 0.1169], ["As", 0.885, 0.375, 0.1169], ["As", 0.6151, 0.625, 0.1169], ["As", 0.885, 0.875, 0.1169], ["Ga", 0.0022, 0.999, 0.0759], ["In", 0.2554, 0.2448, 0.0781], ["Ga", 0.0027, 0.4994, 0.0808], ["In", 0.2512, 0.7492, 0.0759], ["Ga", 0.5035, 0.9945, 0.0772], ["In", 0.7492, 0.2497, 0.0767], ["Ga", 0.4942, 0.4968, 0.0763], ["In", 0.7459, 0.7574, 0.0796], ["As", 0.1307, 0.39, 0.0433], ["As", 0.3835, 0.1121, 0.0375], ["As", 0.106, 0.862, 0.0344], ["As", 0.3866, 0.6228, 0.0361], ["As", 0.6003, 0.3608, 0.037], ["As", 0.8945, 0.1373, 0.036], ["As", 0.6269, 0.8804, 0.0363], ["As", 0.8802, 0.6223, 0.0466], ["Ga", 0.9885, 0.3033, 0.0059], ["In", 0.2339, 0.0039, 0.9988], ["Ga", 0.9849, 0.7149, 0.9995], ["In", 0.231, 0.5176, 0.9941], ["Ga", 0.5076, 0.2161, 0.996], ["In", 0.7513, 0.0206, 0.9969], ["Ga", 0.54, 0.7237, 0.0016], ["In", 0.738, 0.5082, 0.0094], ["Ba", 0.4636, 0.6327, 0.6228], ["Ba", 0.4862, 0.2365, 0.457], ["O", 0.4498, 0.2236, 0.9507], ["O", 0.9539, 0.5227, 0.9196], ["O", 0.0131, 0.8673, 0.5154], ["O", 0.5041, 0.0182, 0.8259], ["Ba", 0.1208, 0.6006, 0.8872], ["O", 0.4099, 0.4236, 0.4257], ["O", 0.8842, 0.5829, 0.5603], ["Al", 0.776, 0.4138, 0.7092], ["O", 0.1343, 0.5261, 0.528], ["O", 0.0663, 0.5879, 0.9823], ["O", 0.0768, 0.5044, 0.6014], ["O", 0.7873, 0.404, 0.8766], ["Ba", 0.3398, 0.9454, 0.8686], ["O", 0.8456, 0.3872, 0.7493], ["Al", 0.1256, 0.462, 0.8105], ["Ba", 0.039, 0.1424, 0.8208], ["O", 0.5831, 0.918, 0.7565], ["O", 0.1416, 0.7272, 0.5759], ["Ba", 0.4832, 0.1278, 0.5535], ["Ba", 0.7955, 0.6352, 0.8891], ["O", 0.0707, 0.5474, 0.7751], ["Ba", 0.2396, 0.2616, 0.9217], ["O", 0.6873, 0.8315, 0.9278], ["O", 0.2773, 0.4949, 0.9431], ["O", 0.6348, 0.4402, 0.7236], ["O", 0.8849, 0.4852, 0.6839], ["Ba", 0.3515, 0.8371, 0.7197], ["Ba", 0.0073, 0.0666, 0.701], ["Ba", 0.0144, 0.6724, 0.7099], ["O", 0.1852, 0.2956, 0.5094], ["O", 0.7195, 0.1877, 0.5691], ["Al", 0.3672, 0.973, 0.4686], ["Ba", 0.0547, 0.3673, 0.7319], ["O", 0.8584, 0.2844, 0.8179], ["Al", 0.9756, 0.8387, 0.8562], ["Al", 0.8259, 0.2594, 0.7731], ["O", 0.0584, 0.3366, 0.963], ["O", 0.8785, 0.0698, 0.5231], ["O", 0.4129, 0.8557, 0.4932], ["O", 0.5005, 0.9853, 0.9214], ["O", 0.1471, 0.8626, 0.7054], ["Ba", 0.8112, 0.9093, 0.7713], ["O", 0.1156, 0.0756, 0.5436], ["O", 0.3385, 0.9733, 0.5885], ["Al", 0.5376, 0.8413, 0.9265], ["O", 0.1238, 0.8619, 0.8643], ["O", 0.3872, 0.0463, 0.7587], ["O", 0.2468, 0.9411, 0.4433], ["Ba", 0.1649, 0.8544, 0.6385], ["O", 0.516, 0.3071, 0.5169], ["Ba", 0.6176, 0.3323, 0.6273], ["O", 0.9739, 0.3526, 0.5505], ["Ba", 0.3209, 0.497, 0.7501], ["Ba", 0.0443, 0.0334, 0.9074], ["Ba", 0.5507, 0.1323, 0.7262], ["O", 0.4781, 0.9923, 0.4368], ["Ba", 0.2408, 0.8728, 0.5387], ["O", 0.8993, 0.8533, 0.8968], ["Ba", 0.4382, 0.4946, 0.5327], ["Ba", 0.2262, 0.4142, 0.6449], ["O", 0.7415, 0.8457, 0.6389], ["O", 0.182, 0.5058, 0.6997], ["O", 0.6326, 0.5824, 0.6665], ["Al", 0.5902, 0.3775, 0.7651], ["Al", 0.9138, 0.3486, 0.8578], ["O", 0.6119, 0.5797, 0.4159], ["O", 0.5565, 0.0206, 0.623], ["Al", 0.1675, 0.0644, 0.4395], ["O", 0.8533, 0.9246, 0.7008], ["Ba", 0.777, 0.0494, 0.4581], ["Ba", 0.6462, 0.2869, 0.8427], ["O", 0.0258, 0.4367, 0.8446], ["O", 0.6407, 0.0357, 0.512], ["O", 0.7885, 0.2753, 0.4495], ["Ba", 0.8437, 0.5754, 0.7969], ["Al", 0.1888, 0.1486, 0.509], ["Al", 0.952, 0.4648, 0.5806], ["O", 0.0954, 0.0808, 0.399], ["Ba", 0.7236, 0.3849, 0.5355], ["Ba", 0.7937, 0.6139, 0.6286], ["O", 0.1721, 0.333, 0.7904], ["O", 0.3239, 0.0857, 0.4982], ["Al", 0.8292, 0.865, 0.9374], ["Al", 0.6796, 0.6037, 0.4574], ["Ba", 0.9514, 0.1686, 0.5933], ["Al", 0.4673, 0.95, 0.7859], ["O", 0.6244, 0.6064, 0.9813], ["O", 0.772, 0.3033, 0.6768], ["Al", 0.0729, 0.3899, 0.5186], ["Ba", 0.6016, 0.8159, 0.5255], ["O", 0.4531, 0.4285, 0.6671], ["Ba", 0.3443, 0.203, 0.8044], ["Al", 0.6564, 0.9172, 0.6087], ["Ba", 0.4779, 0.7533, 0.4372], ["Al", 0.0122, 0.0142, 0.5142], ["O", 0.861, 0.3969, 0.6124], ["O", 0.1947, 0.0688, 0.9529], ["O", 0.4561, 0.3191, 0.7572], ["O", 0.743, 0.9418, 0.5715], ["O", 0.4685, 0.6228, 0.7198], ["Ba", 0.2064, 0.4109, 0.4465], ["Ba", 0.9358, 0.8104, 0.5779], ["Al", 0.7448, 0.0648, 0.5444], ["O", 0.1045, 0.587, 0.4101], ["Ba", 0.9655, 0.646, 0.4978], ["O", 0.3054, 0.543, 0.5859], ["Ba", 0.5219, 0.6745, 0.8194], ["O", 0.8905, 0.7727, 0.9679], ["Ba", 0.4666, 0.58, 0.9299], ["O", 0.6257, 0.1282, 0.9762], ["O", 0.7329, 0.7457, 0.4487], ["Al", 0.8766, 0.8828, 0.657], ["O", 0.7081, 0.7449, 0.8339], ["O", 0.972, 0.6962, 0.8435], ["O", 0.543, 0.8254, 0.5928], ["O", 0.6751, 0.2485, 0.7708], ["O", 0.9005, 0.4139, 0.4074], ["O", 0.8418, 0.0085, 0.9508], ["O", 0.9231, 0.9493, 0.8294], ["O", 0.9989, 0.4137, 0.4778], ["O", 0.2339, 0.5529, 0.8277], ["Ba", 0.1632, 0.7417, 0.8027], ["Al", 0.5508, 0.1202, 0.9325], ["Ba", 0.6647, 0.7647, 0.7083], ["O", 0.9585, 0.2269, 0.8823], ["O", 0.9619, 0.9825, 0.6333], ["O", 0.875, 0.4126, 0.987], ["O", 0.5889, 0.4854, 0.581], ["Ba", 0.6901, 0.9422, 0.8609], ["O", 0.019, 0.2755, 0.6599], ["Al", 0.8718, 0.4008, 0.4533], ["O", 0.7895, 0.5133, 0.4707], ["O", 0.8869, 0.9187, 0.4098], ["O", 0.5992, 0.4653, 0.802], ["Al", 0.5359, 0.5155, 0.6949], ["O", 0.4677, 0.7765, 0.9628], ["O", 0.3776, 0.8297, 0.7953], ["Al", 0.1679, 0.5808, 0.5727], ["O", 0.0843, 0.0852, 0.4777], ["O", 0.6388, 0.1348, 0.4083], ["Al", 0.8988, 0.3603, 0.6564], ["O", 0.9513, 0.7547, 0.6489], ["O", 0.8283, 0.7096, 0.7471], ["O", 0.9183, 0.1526, 0.7585], ["Ba", 0.8117, 0.2585, 0.9303], ["Al", 0.4421, 0.9208, 0.6165], ["O", 0.3876, 0.8432, 0.652], ["O", 0.5718, 0.6286, 0.4884], ["O", 0.6396, 0.1729, 0.9004], ["O", 0.2478, 0.1953, 0.4342], ["O", 0.4882, 0.7567, 0.8908], ["Al", 0.9894, 0.474, 0.9597], ["O", 0.2315, 0.1368, 0.8652]]}, "definitions": "The barrier for holes is the channel's valence edge less the insulator's, and that for electrons is the insulator's conduction edge less the channel's. By our own rule, the glass's valence edge passes over one filled level for every 20 anions, which in oxides usually puts it 0.2 to 0.7 eV under the highest, and with nitrogen can put it further. Its conduction edge passes over up to as many empty levels that are spread over fewer than ten atoms.", "run_times": ["r²SCAN and HSE06 on the channel's crystal in our DFT code (8 atoms): 279 s on 16 vCPUs (AMD EPYC).", "melt, quench and vibrations of the glass with PET-MAD, 6 runs (99 atoms): 1,309 to 2,111 s each on 4 vCPUs (AMD EPYC).", "r²SCAN relaxation of the glass in our DFT code, 6 runs (99 atoms): 98 to 584 s each on 16 vCPUs (AMD EPYC).", "levels of the glass in our DFT code, once with HSE06 and twice with dielectric-dependent PBE0, 6 runs (99 atoms): 202 to 371 s each on 16 vCPUs (AMD EPYC).", "melt and quench of the insulator on the channel with PET-MAD, 10 runs (243 atoms): 943 to 1,547 s each on 16 vCPUs (AMD EPYC).", "r²SCAN relaxation of the stack in our DFT code, 10 runs (243 atoms): 413 to 947 s each on 16 vCPUs (AMD EPYC, Intel Xeon)."]}